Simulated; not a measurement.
{"step": "Ru(tmm)(CO)3* → Ru(tmm)(CO)2* + CO*", "covered_by": "NH*, 12 in the cell, or 7.5 a nm²", "abbreviations": {"tmm": "trimethylenemethane, C4H6"}, "face": "Ru(0001)", "about": "Part of a network of reactions for the thermal atomic layer deposition of Ru on itself. The slab was cut from the crystal at rev-vdW-DF2's lattice (a = 2.711, c = 4.276 Å), and is 6.4 Å thick, with its lowest 50% of atoms held. In rev-vdW-DF2's tests of this slab with Cl, CO and an adatom, a finer k-mesh than the energies' moved an energy of adsorption by up to 0.01 eV (0.5%), a wider cell (where the site was the same) by 0.01 eV (0.6%), and more held layers by 0.07 eV (3.3%), where the percentages are of those energies' mean size.", "method": "Plane-wave PAW DFT in our DFT code. rev-vdW-DF2 made the structures and vibrations, from starts that learned potentials proposed, and r²SCAN+rVV10, optB88-vdW and RPBE are single points on those structures. optB88-vdW is close kin to rev-vdW-DF2, so their agreement shows little. RPBE has no dispersion, so it binds large fragments too weakly, to the slab and to each other. A star marks what is adsorbed. Energies are electronic, with no zero-point energy unless they say so. PET-MAD ran with D3 dispersion. The slab is Ru100, with its lowest 50 atoms held, in a cell of 1.59 nm² by 25 Å, with a dipole correction. Its k-mesh is 2×2 shifted for structures and 3×3 shifted for energies, which are extrapolated from a Gaussian smearing of 0.2 eV. Each energy had a search for lower electronic states. rev-vdW-DF2's also tested for a magnet, and the other methods have spin only where it found one. In a bond or a structure the slab's atoms are marked (s) and the layer's (l), and z is from the slab's highest atom under the layer alone. Atoms count as bonded within 1.22 times the sum of their covalent radii plus 0.1 Å, and hollows of different stacking aren't told apart. Wavenumbers are with the slab held still, so by the reduced mass the stretch of a bond to one of its atoms is too low, by up to about half where that atom is much the lighter. The layer is held still too, so the stretch of a heavy atom's bond to one of its light atoms can be several times too low. The layer's copies are spectators, and whatever the equation names is added to them. Every structure has that same count, which stay whole on the slab but are arranged anew, and its energy is taken against the layer alone, as its own search arranged it, which needn't be the lowest way. What is added can squeeze the spectators into the rest of a small cell, which can cost more than on a wide face at this coverage. Only a metal atom that is added, bare or in a complex, may bond to spectators, and not if one of its ligands is their like. Any other bond to one counts as another species, and so as another step. Whether such a layer would form, or last at a process's temperature, isn't tested here. Each reactant and product is at its lowest found, in a cell of its own with the whole layer. But Ru(tmm)(CO)3* was sought by landing the free molecule, so a lower form may lie behind a barrier. A path may pass through such a form, and the values still count from the given one.", "the_layer_alone_in_rev-vdW-DF2": {"copies_by_their_bonds": {"N to 3 Ru": 12}}, "search": "The learned potential PET-MAD began 18 scans and 40 guesses with the bonds half made, tried tops in 64 further arrangements of the spectators, and refined the lowest. DFT tried 3 of its lowest paths, and a lower one may exist. Moves between sites, of the spectators too, are taken to be faster than the step.", "known_errors": ["Against 15 barriers of small molecules on Ru, Rh, Ir and NiAl, derived from measurements (three are those of functionals that match molecular beams, one of them RPBE), the mean absolute error was 0.41 eV (46% of the mean size) in rev-vdW-DF2, 0.50 (55%) in r²SCAN+rVV10, 0.35 (39%) in optB88-vdW and 0.16 (18%) in RPBE. On average rev-vdW-DF2 put the 7 from the gas 0.56 eV (77%) too low, the 5 splittings on the surface 0.29 eV (31%) too low and the 3 recombinations 0.28 eV (22%) too high. In rev-vdW-DF2, 29 differences between them of over 0.2 eV (0.87 on average) were 58% off, and 86% had the right sign. So rev-vdW-DF2 missed our pass mark (0.2 eV and 25%, with differences under 50% off and 85% right in sign). RPBE met it. Trends between faces are barely tested. No measured case had a halogen, a precursor or a large ligand, or was on Mo or a silicide.", "In all 26 whole reactions that were checked against tabulated enthalpies (of metal halides, carbonyls and RuO₄), all four methods put the way from the gaseous precursor to the film too far uphill, by a mean 1.6 to 1.9 eV a molecule (47% to 57% of the mean size). Their spread doesn't show this error, and how it's shared among the steps is unknown.", "That check is of clean faces. Among spectators only two values were checked, water's binding among O on Ru and CO's barrier to burning among O on Rh (with 0.44 of a layer, against the measured 0.5), and the mean absolute error was 0.18 eV (20% of the mean size) in rev-vdW-DF2, 0.33 (37%) in r²SCAN+rVV10, 0.18 (21%) in optB88-vdW and 0.27 (30%) in RPBE. These are too few for a pass.", "A lower arrangement may exist. A fragment that is no step's reactant has seldom had such a start.", "Of 161 random states and tops on covered faces, a search twice as long from another seed found one lower by over 0.1 eV for 29 (18%), by 1.12 eV at most, and only a higher one for 25. It found one for 1 of the 2 that had none.", "In 14 random cases with no spin in the narrower cells, VASP's r²SCAN+rVV10 gave the saddles' heights over their two ends within 0.008 eV of this program's on average (1.0% of their mean size), and 0.04 eV at worst."], "outcome": "The top is a saddle that was converged on DFT's forces, with a negative curvature along its mode. DFT relaxations from its two sides gave the structures before and after it. Those could stop at 0.05 eV/Å, so either may be a shelf and no true minimum. The Ru–C distance is already 2.62 Å in the minimum before this saddle, which is past what counts as a bond. ", "top_above_the_reactants_eV": {"covered": {"rev-vdW-DF2": 0.61, "r²SCAN+rVV10": 0.61, "optB88-vdW": 0.49, "RPBE": 0.54, "range": "0.12 eV, 21% of their mean size (0.12 eV without RPBE)"}, "clean": {"rev-vdW-DF2": 0.26, "r²SCAN+rVV10": 0.28, "optB88-vdW": 0.24, "RPBE": 0.3}}, "top_above_the_free_molecule_eV": {"covered": {"rev-vdW-DF2": -2.04, "r²SCAN+rVV10": -2.71, "optB88-vdW": -1.9, "RPBE": 0.86, "range": "3.57 eV, 190% of their mean size (0.81 eV without RPBE)", "signs": "differ, but only by RPBE's"}, "clean": {"rev-vdW-DF2": -3.14, "r²SCAN+rVV10": -3.71, "optB88-vdW": -2.98, "RPBE": -0.78}}, "rise_of_the_top_from_the_clean_face_eV": {"rev-vdW-DF2": 1.1, "r²SCAN+rVV10": 1.0, "optB88-vdW": 1.08, "RPBE": 1.64, "range": "0.64 eV, 53% of their mean size (0.10 eV without RPBE)", "signs": "agree"}, "entrance": "PET-MAD pressed the molecule through the layer onto the slab and lifted it off in several ways, and DFT relaxed only the highest point of the lowest one or two, with the height of its centre held and springs that keep its bonds from stretching far, which can raise it. A point whose layer then moved by over 0.8 Å is passed over, so the easiest way in may be lower. It lay 4.4 Å from the slab, and at -0.22 eV against the free molecule in rev-vdW-DF2. So no clear barrier over the gas was seen, but the potential may hide one further in.", "rates": {"about": "By transition-state theory, at kT/h over the highest in free energy of the top and the two sides, with no tunnelling, diffusion or count of equivalent paths. Where two fragments meet, a constant is per site, and is to be multiplied by both coverages. The adsorbate's atoms vibrate harmonically on a rigid slab, with imaginary modes and those under 50 cm⁻¹ raised to that, which understates the entropy of what is loosely bound. They leave out the layer's own vibrations and the entropy of its arrangements. The products apart have no energy here, so no rise to them is counted.", "°C": [200, 300, 400], "forward": {"rev-vdW-DF2_zero_point_change_to_the_top_eV": 0.0, "rev-vdW-DF2_prefactor_over_the_top_at_300_°C_per_s": "3.1e+13", "log10_rate_constant_per_s": {"rev-vdW-DF2": [6.9, 8.1, 9.0], "r²SCAN+rVV10": [6.9, 8.1, 9.0], "optB88-vdW": [8.2, 9.2, 9.9], "RPBE": [7.6, 8.7, 9.4], "range": [1.3, 1.1, 0.9], "range_without_RPBE": [1.3, 1.1, 0.9]}}, "from_the_gas": {"about": "Of an ideal gas that is trapped at every collision, and then either leaves or takes this step, on 15 sites a nm². It assumes a free way to where the path begins, which may be a ready hole in the layer, so the real chance may be orders of magnitude lower.", "collisions_per_site_and_s_at_10_Pa": [5200.0, 4700.0, 4400.0], "log10_chance_per_collision_if_the_way_in_is_free": {"rev-vdW-DF2": [0.0, 0.0, 0.0], "r²SCAN+rVV10": [0.0, 0.0, 0.0], "optB88-vdW": [0.0, 0.0, 0.0], "RPBE": [-15.5, -13.8, -12.6], "range": [15.5, 13.8, 12.6], "range_without_RPBE": [0.0, 0.0, 0.0]}}}, "in_rev-vdW-DF2": {"apart": {"Ru(tmm)(CO)3*": "Ru to 3 Ru; C to 2 Ru; H to 1 Ru; C to 3 Ru (×2); O to 1 Ru (×2)"}, "along_the_path": {"before": {"eV_against_the_top_on_the_structures_mesh": -0.01, "parting_Ru1–C12_Å": 2.62, "bonded": "Ru to 3 Ru; C to 1 Ru (×2); C to 2 Ru; O to 1 Ru"}, "top": {"eV_against_the_top_on_the_structures_mesh": 0.0, "parting_Ru1–C12_Å": 2.88, "bonded": "Ru to 3 Ru; C to 1 Ru (×2); C to 2 Ru; O to 1 Ru"}, "after": {"eV_against_the_top_on_the_structures_mesh": -0.25, "parting_Ru1–C12_Å": 3.45, "bonded": "Ru to 3 Ru; C to 1 Ru; C to 3 Ru; C to 2 Ru; O to 1 Ru"}}, "at_the_top": {"bonds_to_the_slab_Å": {"Ru1–Ru(s)": [2.58, 2.83, 2.87], "C6–Ru(s)": [2.28], "C12–Ru(s)": [1.89], "C14–Ru(s)": [2.03, 2.46], "O15–Ru(s)": [2.31]}, "own_bonds_Å": {"Ru1–C2": 2.21, "Ru1–C5": 2.14, "C2–C5": 1.43, "C5–C6": 1.48, "Ru1–C9": 2.25, "C5–C9": 1.43, "C12–O13": 1.18, "Ru1–C14": 2.0, "C14–O15": 1.22, "Ru1–C16": 1.85, "C16–O17": 1.17}, "bader_charge_e": -0.99, "bader_charges_e": {"Ru1": 0.63, "C2": -0.11, "C5": -0.07, "C6": -0.19, "C9": -0.14, "C12": 0.76, "O13": -1.16, "C14": 0.57, "O15": -1.12, "C16": 0.87, "O17": -1.15}, "work_function_eV": {"the_layer_alone": 3.21, "with_it": 3.64}, "wavenumbers_cm-1": "83i 61 67 79 89 119 126 132 150 155 180 261 286 316 338 369 381 391 419 422 426 429 465 485 518 544 623 664 740 793 835 863 929 950 985 1045 1109 1310 1346 1347 1447 1458 1550 1801 1891 2702 3030 3038 3043 3116 3131", "to_the_nearest_spectators_Å": ["H8–N(l) 2.44", "H8–N(l) 2.46", "O17–H(l) 2.49"], "structure_Å": "Ru1 0.00 0.00 2.21; C2 0.58 1.64 3.57; H3 0.15 1.47 4.56; H4 0.43 2.64 3.16; C5 1.71 0.88 3.15; C6 2.56 1.29 2.01; H7 2.65 2.41 2.00; H8 3.56 0.87 2.14; C9 1.72 -0.48 3.58; H10 2.44 -1.17 3.15; H11 1.33 -0.73 4.57; C12 0.41 -2.81 1.73; O13 0.45 -3.34 2.79; C14 -1.37 1.33 1.61; O15 -2.06 2.23 2.07; C16 -1.20 -0.80 3.37; O17 -2.01 -1.33 4.03; Ru(s) -0.95 0.42 -0.15; Ru(s) 0.40 -1.88 0.08; Ru(s) 1.75 0.48 0.04; Ru(s) -2.32 2.75 -0.17; N(l) 5.77 1.20 1.19; N(l) 4.48 -1.19 1.14; H(l) -3.66 -1.16 2.17"}}, "notes": ["On the clean face, the saddle's mode hardly changes the reacting Ru–C distance, so it's mainly another motion, such as a turn, a slide or an approach to the slab.", "In RPBE the reactant lies above the free molecule at this structure, so barriers and rates from that state mean little there."], "doubts": ["Some of these results are doubtful; see the notes after them."], "notes_on_the_results": {"doubts": ["In rev-vdW-DF2 1 of 5 starts of Ru(tmm)(CO)3* on the clean face didn't stay as they were. The lowest of those became Ru(tmm)(CO)2* + CO*, 0.20 eV below the given state, which may be short-lived."]}, "run_times": ["a search for a fragment's layers with the learned potential PET-MAD (162 atoms): 2,599 s on 16 vCPUs (AMD EPYC).", "anneals by molecular dynamics, and relaxations with a learned potential, and not DFT (124 atoms): 93 s on one shared H100.", "relaxations with a learned potential, and not DFT (124 atoms): 1 s on one shared H100.", "rev-vdW-DF2 relaxation of a slab in our DFT code, 4 runs (124 atoms): 105 to 121 s each on 16 vCPUs (AMD EPYC).", "rev-vdW-DF2 single point on a slab in our DFT code, with a search for lower electronic states, 4 runs (124 to 141 atoms): 83 to 1,520 s each on 16 vCPUs (AMD EPYC).", "a search for a fragment's poses with the learned potential PET-MAD (117 atoms): 906 s on 16 vCPUs (AMD EPYC).", "a search for a step's saddles with the learned potential PET-MAD, 3 runs (117 to 141 atoms): 899 to 2,471 s each on 16 vCPUs (AMD EPYC).", "a search for a fragment's poses among spectators with the learned potential PET-MAD (141 atoms): 1,726 s on 16 vCPUs (Intel Xeon).", "rev-vdW-DF2 search for a saddle and its ends in our DFT code, with the learned potential PET-MAD choosing the steps, 3 runs (141 atoms): 763 to 2,390 s each on 16 vCPUs (AMD EPYC).", "r²SCAN+rVV10 single point on a slab in our DFT code, with a search for lower electronic states, 2 runs (124 to 141 atoms): 439 to 457 s each on 16 vCPUs (AMD EPYC).", "optB88-vdW single point on a slab in our DFT code, with a search for lower electronic states, 2 runs (124 to 141 atoms): 150 to 266 s each on 16 vCPUs (AMD EPYC, Intel Xeon).", "RPBE single point on a slab in our DFT code, with a search for lower electronic states, 2 runs (124 to 141 atoms): 127 to 511 s each on 16 vCPUs (AMD EPYC, Intel Xeon).", "rev-vdW-DF2 force constants of an adsorbate by finite differences in our DFT code, 3 runs (141 atoms): 1,091 to 3,038 s each on 16 vCPUs (AMD EPYC)."]}